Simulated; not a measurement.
{"formula": "Eu3WO6(BO3)", "space_group": "P6_3", "property": "refractive index and optical absorption", "method": {"name": "r²SCAN by independent particles, moved to HSE06's gap, without excitons, local fields, phonons or spin–orbit coupling", "program": "dft", "known_error": "We have no test on magnets, and in our tests on 54 other crystals with direct gaps over 1.2 eV, it missed the refractive index measured below the gap by 3% on average."}, "notes": ["Spin–orbit coupling, which is left out, splits a partly filled f shell, and may change the gap and this spectrum markedly.", "The onsets share the error of HSE06's gap. We have no test on trivalent europium, whose empty 4f level may set the gap, and in our tests on three chalcogenides of divalent europium, whose gaps start from 4f levels, HSE06 was 1 to 1.5 eV narrower than the measured gap.", "The remaining notes are on the crystal's structure and ground state.", "r²SCAN puts Eu's filled 4f levels too high, which narrows the gap of a compound of divalent Eu or closes it, and its volume can be 5% too small. It also binds trivalent Eu too weakly, by about 0.6 eV for each Eu atom beyond its usual error, in our test against measurement.", "Beside the open 4f shell of trivalent Ce, Eu or Yb, the gap in r²SCAN usually opens at the 4f levels, and was 4 to 8 times too narrow in our tests on five oxides.", "r²SCAN can choose the wrong magnetic order, or give one to a crystal that really has none."], "caution": "Some of these results are doubtful; see the notes after them.", "values": {"refractive_index_at_long_wavelengths": 2.06, "electronic_permittivity": 4.23, "refractive_index_at_589_nm": 2.13, "refractive_index_at_589_nm_by_polarisation": {"across c": 2.12, "along c": 2.14}, "birefringence_at_long_wavelengths": 0.024, "birefringence_at_589_nm": 0.018, "abbe_number": 17, "onset_of_direct_absorption_at_1_per_μm_eV": 3.27, "onset_above_band_gap_eV": 0.04, "onset_of_direct_absorption_at_10_per_μm_eV": 3.34, "direct_absorption_at_589_nm_per_μm": 0, "efficiency_of_an_ideal_solar_cell_0.5_μm_thick_by_direct_absorption_percent": 2.4}, "structure": {"cell": {"a": 8.576, "c": 5.391}, "sites": [["Eu", "6c", 0.087, 0.365, 0], ["W", "2b", "1/3", "2/3", 0.5245], ["B", "2a", 0, 0, 0.1513], ["O", "6c", 0.0494, 0.1793, 0.6441], ["O", "6c", 0.1431, 0.6293, 0.7533], ["O", "6c", 0.176, 0.693, 0.3026]], "relaxed_in": "r²SCAN", "starting_structure": "a calculated one from the Materials Project"}, "ground_state": {"method": "r²SCAN", "program": "dft", "energy_above_hull_meV_per_atom": 14, "magnetic_order": "ferromagnetic", "kind_of_order_is_decided_in_this_method": false}, "notes_on_the_results": {"notes": ["Every transition is moved up by 2.80 eV, which makes the least direct gap 3.25 eV, as in HSE06. That is also its band gap, to within 0.02 eV.", "The transition across r²SCAN's least direct gap, at K, is forbidden or nearly so: its Kane energy 2|p|²/m is under 0.01 eV. No transition at that point up to 3.0 eV higher has a mean Kane energy of 1 eV. But absorption is strong just above that gap, so the transition across the least direct gap doesn't describe the edge.", "The polarisations' onsets lie close together: their spread, from where one reaches 1 per μm to where all do, is 0.01 eV.", "Up to 10 eV, the mean ε₂, smoothed, has peaks of 2.7 at 3.6 eV, 1.7 at 4.4 eV, 3.1 at 8.4 eV and 3.1 at 9.3 eV.", "The shift exceeds the gap that it corrects, so the strength of the absorption near the edge is uncertain. Where that absorption is strong, the index is uncertain too, even at long wavelengths. In a magnet one shift for all transitions is crude, and those within an ion's own shell, which colour many such crystals, are missing. If p, d or f levels of W form a band edge, spin–orbit coupling mixes them, which can brighten a weak or forbidden transition, though not one that parity forbids. r²SCAN misplaces the f levels of Eu, so the transitions from or to them are unreliable.", "The remaining notes are on the crystal's structure and ground state.", "Its Eu has a moment of about 6 μB, which marks it as trivalent, or nearly so. The real trivalent ion has no moment in its ground state, since its orbital moment, which is left out here, cancels its spin. r²SCAN also puts its one empty majority-spin 4f level at or just above the Fermi level, which closes any real gap or makes it far too narrow.", "The magnetic order is undecided, since the lowest states are too close to rank with confidence."]}, "run_times": {"this_property": ["HSE06 single point with band energies (28 atoms, 36 k-points, bands at 3 k-points, spin-polarised): 3.4 min on 16 vCPUs (AMD EPYC).", "r²SCAN single point with independent-particle optics, 2 runs (28 atoms, 252 k-points, spin-polarised): 4.0 min (1 k-point for the optics, 114 empty bands) and 19 min (159 empty bands) on 16 vCPUs (AMD EPYC).", "Together these used 7.2 vCPU-hours."]}}